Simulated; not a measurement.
{"formula": "Ru3PtGa4", "space_group": "Pmmm", "property": "relaxed structure and formation energy", "method": {"name": "r²SCAN", "program": "our DFT code", "known_error": "On alloys and other crystals with few anions or none in our tests, it missed measured formation enthalpies by 0.05 eV per atom and volumes by 1.5% on average. Its competing phases and elements may have used one too. Put on one zero, their energies agreed within 0.13 meV per atom in nine of ten, but about one magnetic run in fifty ended in another state."}, "notes": ["A learned potential took the relaxation's first steps, and DFT finished it. No distortion of lower symmetry was looked for, except any that an order of spins or orbitals brings, so the crystal may be unstable against one.", "The values with spin–orbit coupling rest on a further run, with no atom moved. All the others leave it out. In our tests on six compounds, our DFT code and VASP differed by 0.01 eV per atom on average in the coupling's effect on the formation energy.", "The hull is built from a list of measured and predicted phases of these elements, in the same method. Most of those were relaxed by a learned potential and then loosely by DFT, which in a few left the potential's cell as it was.", "In our tests the cohesive energies of 22 transition metals missed by 0.4 eV per atom on average, and a compound carries its elements' errors in proportion.", "The states at the Fermi level are averaged over about 0.1 eV.", "A label such as Ru1 counts that element's sites, in the structure's order.", "The formation energy is relative to hcp Ru, fcc Pt and α-Ga."], "structure": {"cell": {"a": 3.073, "b": 4.213, "c": 8.479}, "sites": [["Ru", "1a", 0, 0, 0], ["Ru", "2r", 0, 0.5, 0.2572], ["Pt", "1c", 0, 0, 0.5], ["Ga", "1f", 0.5, 0.5, 0], ["Ga", "1h", 0.5, 0.5, 0.5], ["Ga", "2s", 0.5, 0, 0.2406]], "relaxed_in": "r²SCAN", "before_relaxation": {"source": "a calculated one from the Alexandria database", "space_group": "Pmmm", "cell": {"a": 3.113, "b": 4.248, "c": 8.568}, "sites": [["Ru", "1a", 0, 0, 0], ["Ru", "2r", 0, 0.5, 0.2574], ["Pt", "1c", 0, 0, 0.5], ["Ga", "1f", 0.5, 0.5, 0], ["Ga", "1h", 0.5, 0.5, 0.5], ["Ga", "2s", 0.5, 0, 0.241]]}}, "values": {"formation_energy_eV_per_atom": -0.452, "energy_above_hull_meV_per_atom": 12, "cohesive_energy_eV_per_atom": 4.94, "band_gap_eV": 0.0, "states_at_fermi_level_per_eV_per_atom": 0.33, "unenhanced_sommerfeld_coefficient_mJ_per_K2_per_mol_of_atoms": 0.78, "density_g_per_cm3": 11.76, "volume_Å3_per_atom": 13.72, "magnetic_order": "none", "formation_energy_with_spin_orbit_eV_per_atom": -0.441, "band_gap_with_spin_orbit_eV": 0.0, "states_at_fermi_level_with_spin_orbit_per_eV_per_atom": 0.35, "dimensions_of_bonding": 3, "is_polar": false, "nearest_neighbours_Å": {"Ru–Ga": 2.55, "Pt–Ga": 2.61}, "neighbours": {"Ru1": "8 Ga (4 at 2.55 and 4 at 2.61 Å) and 6 Ru (4 at 3.03 and 2 at 3.07 Å)", "Ru2": "8 Ga (2 at 2.57, 4 at 2.61 and 2 at 2.67 Å), 2 Pt at 2.95 Å and 4 Ru (2 at 3.03 and 2 at 3.07 Å)", "Pt": "8 Ga (4 at 2.61 and 4 at 2.68 Å), 4 Ru at 2.95 Å and 2 Pt at 3.07 Å", "Ga1": "8 Ru (4 at 2.61 and 4 at 2.67 Å) and 6 Ga (4 at 2.93 and 2 at 3.07 Å)", "Ga2": "4 Ru at 2.57 Å, 4 Pt at 2.61 Å and 6 Ga (4 at 3.05 and 2 at 3.07 Å)", "Ga3": "6 Ru (2 at 2.55 and 4 at 2.61 Å), 2 Pt at 2.68 Å and 6 Ga (2 at 2.93, 2 at 3.05 and 2 at 3.07 Å)"}, "lowest_mixture_of_other_formulas": [{"formula": "Ru5PtGa6", "space_group": "Immm", "share_of_atoms": 0.5, "formation_energy_eV_per_atom": -0.419, "structure_is_from": "Alexandria"}, {"formula": "Ru2PtGa3", "space_group": "Cmmm", "share_of_atoms": 0.5, "formation_energy_eV_per_atom": -0.498, "structure_is_by_analogy": true}], "energy_above_that_mixture_meV_per_atom": 7}, "notes_on_the_results": {"notes": ["The crystal lies 12 meV per atom above another structure of this formula, one built by analogy with a form of Sc₄Ru₃Pt, in space group R-3m. That structure has a formation energy of −0.463 eV per atom and 13.7 Å³ per atom, and is listed with 8 atoms in its primitive cell. On its own mesh of k-points, that structure's gap is zero in r²SCAN.", "The relaxed crystal is itself among the listed phases, one from Alexandria.", "No lower state came from starting with parallel spins."]}, "run_times": {"relaxation_and_ground_state": ["The learned potential PET-MAD, first guess at the structure, which DFT may not use (8 atoms): 17 s on 4 vCPUs (AMD EPYC).", "Our DFT code, r²SCAN single point, 5 runs (8 atoms): from 10 s (288 k-points, light settings) to 20 s (800 k-points) on 4 vCPUs (AMD EPYC), summing to 72 s.", "Our DFT code, r²SCAN relaxation, 2 runs (8 atoms): 8 s (378 k-points, 5 steps) and 13 s (800 k-points, 4 steps) on 16 vCPUs (AMD EPYC).", "Our DFT code, r²SCAN single point with band energies (8 atoms, 420 k-points, bands at 342 k-points): 13 s on 16 vCPUs (AMD EPYC).", "Our DFT code, r²SCAN single point with density of states (8 atoms, 216 k-points, 1,728-point k-mesh for the density of states): 9 s on 16 vCPUs (AMD EPYC).", "Our DFT code, r²SCAN+SOC single point with density of states (8 atoms, 216 k-points, 1,728-point k-mesh for the density of states): 26 s on 16 vCPUs (AMD EPYC).", "Together these used 24 vCPU-minutes."]}}